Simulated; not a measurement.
{"formula": "AgNiF3", "space_group": "R-3", "property": "electric field gradients and quadrupole couplings", "method": {"name": "r²SCAN+U (U = 2.4 eV on Ni)", "program": "our DFT code", "known_error": "In our tests on 74 crystals, none a known magnet or with a U, 83 quadrupole couplings lay typically 10% from the measured ones, but small ones can be far off, and in four salts with nearly degenerate d orbitals Fe's Mössbauer splittings were mostly 1.6 to 3 times too large."}, "notes": ["The gradients are for atoms at rest. Vzz is the tensor's principal value of largest size. A coupling is the size of eQVzz/h, for the isotope's tabulated quadrupole moment Q (Stone, IAEA, INDC(NDS)-0833, 2021).", "The gradient at Ni is less sure than the known error says. In our repeats of gradients over 0.3 × 10²¹ V/m² that passed our other checks, our DFT code's and VASP's sizes differed by over a quarter at 17 of 48 sites of Ni and 12 of 44 of Ir, against 4% of all others.", "The gradients are those of the magnetic state, whose order, uneven filling of the orbitals or slight distortion can give a site a gradient or an asymmetry that the structure's symmetry forbids. Where it makes a site's atoms differ, the largest is given. An NQR line leaves out the hyperfine field of that order, which would split it.", "The remaining notes are on the crystal's structure and ground state.", "In our tests on five chlorides and bromides, the gap in r²SCAN with a U was up to 1.5 eV too narrow. We have tested no fluoride, whose gap may be several eV too narrow.", "r²SCAN+U can choose the wrong magnetic order, or give one to a crystal that really has none."], "caution": "The crystal's structure or ground state is in some doubt; see the notes after the results.", "values": {"sites": {"Ag": {"Vzz_1e21_V_per_m2": -2.93, "asymmetry": 0.0}, "Ni": {"Vzz_1e21_V_per_m2": 0.48, "asymmetry": 0.0, "Vzz_axis": "along c", "isotope": "61Ni", "quadrupole_coupling_size_MHz": 1.89, "highest_NQR_line_MHz": 0.943}, "F": {"Vzz_1e21_V_per_m2": -6.51, "asymmetry": 0.25}}}, "structure": {"cell": {"a": 5.28, "c": 16.727}, "sites": [["Ag", "6c", 0, 0, 0.1477], ["Ni", "6c", 0, 0, 0.3371], ["F", "18f", 0.0072, 0.3762, 0.9328]], "relaxed_in": "r²SCAN+U (U = 2.4 eV on Ni)", "starting_structure": "a calculated one from the Alexandria database"}, "ground_state": {"method": "r²SCAN+U", "program": "our DFT code", "energy_above_hull_meV_per_atom": 39, "magnetic_order": "ferromagnetic", "kind_of_order_is_decided_in_this_method": false}, "notes_on_the_results": {"notes": ["By Löwdin's projections, Ni's d orbitals hold 8.19 electrons, and dxy + dx²−y² − (dxz + dyz)/2 − dz² is 0.00, with z along the axis of Vzz. These counts move charge from anions to cations, so they compare only between sites with like neighbours, and to about 0.03 electron. A positive imbalance makes Vzz more positive, but uneven p orbitals, which aren't counted, often outweigh it.", "The remaining notes are on the crystal's structure and ground state.", "The crystal lies 39 meV per atom above another structure of this formula, one from our own calculations in space group Pnma.", "The magnetic order is undecided, since the lowest states are too close to rank with confidence.", "The gap depends on the order: in r²SCAN+U and on the same k-points, another state, with opposed spins and no net moment, has a gap that is 0.14 eV wider."]}, "run_times": {"this_property": ["Our DFT code, r²SCAN+U single point with electric field gradients (10 atoms, 392 k-points, spin-polarised): 17 s on 16 vCPUs (AMD EPYC).", "Our DFT code, r²SCAN+U single point (10 atoms, 392 k-points, spin-polarised): 34 s on 16 vCPUs (Intel Xeon).", "Together these used 14 vCPU-minutes."]}}